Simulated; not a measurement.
{"formula": "Sc2Te", "space_group": "Immm", "property": "band gap", "method": {"name": "HSE06, without phonons or spin–orbit coupling", "program": "dft", "known_error": "In our tests HSE06 left no gap in two magnets that are measured to have one of about 1 eV or more."}, "notes": ["The calculation keeps the crystal's symmetry, so it could miss a gap that needs orbitals or charges to order, or atoms to pair.", "The remaining notes are on the crystal's structure and ground state.", "r²SCAN can give a metal moments that are too large, or that the real one lacks, and can choose the wrong order."], "caution": "The crystal's structure or ground state is in some doubt; see the notes after the results.", "structure": {"cell": {"a": 3.748, "b": 5.947, "c": 13.01}, "sites": [["Sc", "4g", 0, 0.2584, 0], ["Sc", "4i", 0, 0, 0.3203], ["Te", "4j", 0.5, 0, 0.1439]], "relaxed_in": "r²SCAN", "starting_structure": "a calculated one from the Alexandria database"}, "values": {"band_gap_eV": 0.0, "sizes_of_the_largest_moments_within_atomic_spheres_μB": {"Sc": 0.32}}, "ground_state": {"method": "r²SCAN", "program": "dft", "energy_above_hull_meV_per_atom": 54, "band_gap_eV": 0.0, "band_gap_with_spin_orbit_eV": 0.0, "magnetic_order": "antiferromagnetic"}, "notes_on_the_results": {"notes": ["The remaining notes are on the crystal's structure and ground state.", "The crystal's relaxation began in space group C2/m with 6 atoms in the primitive cell, and ended within 0.03 Å of the higher symmetry of space group Immm.", "The crystal lies 54 meV per atom above another structure of this formula, one from the Materials Project in space group Pnma."]}, "run_times": {"this_property": ["HSE06 single point with band energies (12 atoms, 54 k-points, bands at 11 k-points, spin-polarised): 65 s on 16 vCPUs (AMD EPYC)."]}}